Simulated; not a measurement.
{"series": "H in the O vacancy + H on a nearby anion → the vacancy + H₂, in a cell of charge +2, at the vacancy that O135 leaves in a stack of amorphous Al₂O₃ on amorphous InGa₃Zn₂O₈, and in stacks made from the same glass, by the channel's share of In among In and Ga", "what_changes": "the channel's share of In among In and Ga, and with it the glass's own bonds and built-in field, as it rearranged when its cations were replaced. So a change between members is partly an accident of this small cell, and needn't have the sign of the mean over a film", "about": "These values are gathered from the members' own records, and the series may have further members that aren't given here. A pair of members is compared in the methods that have both. The methods disagree on it if two put it in opposite orders, each by more than any stated margin, and it's otherwise too close to tell if one is within that margin. Signs are counted likewise. A percentage is null where the mean size is within the margin. Agreement between methods doesn't show that they're right.", "quantities": [{"quantity": "the barrier from the start, in eV", "methods_and_checks": ["Plane-wave PAW DFT, with waves that fade out about a cutoff of 510 eV and end at 561, the one k-point (¼, ¼, ¼) and 0.01 eV of Gaussian smearing. A learned potential proposed each route, and r²SCAN and HSE06 each relaxed its ends and its elastic band, unless a member's note says otherwise. The other hybrids are single points on HSE06's path, and the other functionals on r²SCAN's. Each member has its own lowest route, so the partner atoms can differ, as well as what the series changes. A route has a start and an end. Each is this route's own local minimum, with the reactants or the products side by side, and their lowest form can lie well under it. Against 10 measured activation energies of H₂'s reaction with dangling bonds and of the H's loss, with zero-point terms, HSE06 was 0.35 eV off on average (16% of their size). That missed our marks, but beat predicting no change between like cases. The others' mean misses were: HISS 0.36 eV (17%), r²SCAN 0.39 eV (18%). At the Si and Ge of a channel, its barriers counted from H₂ in the gas were on average 0.33 eV too low (21%), and its energies to free an H atom 0.48 eV too high (18%). Some of the measured barriers count from H₂ dissolved in the oxide, which could move that first error by 0.1 eV (6%) either way. Those are all in Si, SiGe, SiC or SiO₂, and no other material's, passivant's or step's energy was checked."], "members": [{"member": "25%: a vacancy of O, with amorphous InGa₃Zn₂O₈", "note": "In r²SCAN another route's start, with the reactants placed otherwise, lies 0.47 eV under this one's, so the barrier from there is that much higher. The two paths differ in whether Ga5–H271 changes, so some of the functionals' spread may come from that.", "HSE06": 0.65, "HISS": 0.67, "r²SCAN": 0.58}, {"member": "50%: a vacancy of O, with amorphous InGaZnO₄", "note": "In HSE06 and r²SCAN an atom over 5 Å away moves by over 0.4 Å between the ends, so the energies may include a change in the stack itself. The two paths differ in whether Zn46–O92, In34–O110, Zn48–O67 and O86–Al185 change, so some of the functionals' spread may come from that.", "HSE06": 1.19, "HISS": 1.31, "r²SCAN": 1.04}, {"member": "75%: a vacancy of O, with amorphous In₃GaZn₂O₈", "note": "In HSE06 the end lies under 0.03 eV below the top, and so is hardly a minimum. In r²SCAN the end reacted as it relaxed, so it was relaxed again with Al181–H271, Ga5–H271 and In32–H271 held apart, at about a learned potential's distance. It is no minimum, and energies that count from it depend on that distance. In r²SCAN the program warned that the band's barrier is doubtful. In r²SCAN no point of the path is higher than its end, which stands for the top. In r²SCAN another route's start, with the reactants placed otherwise, lies 0.19 eV under this one's, so the barrier from there is that much higher. The two paths differ in whether In32–H271 and O73–Al181 change, so some of the functionals' spread may come from that.", "HSE06": 1.16, "HISS": 1.3, "r²SCAN": 1.03}], "agreement": {"margin": 0.05, "all methods": {"on_each_member's_sign": {"agree": 3, "disagree": 0}, "on_each_pair's_order": {"agree": 2, "disagree": 0, "too_close_to_tell": 1}}, "HISS against HSE06": {"on_each_member's_sign": {"agree": 3, "disagree": 0}, "on_each_pair's_order": {"agree": 2, "disagree": 0, "too_close_to_tell": 1}, "mean_difference": 0.0933, "mean_absolute_difference_as_percent_of_the_mean_size": 9.3, "mean_absolute_difference_in_changes_between_members_as_percent_of_their_mean_size": 22.2}, "r²SCAN against HSE06": {"on_each_member's_sign": {"agree": 3, "disagree": 0}, "on_each_pair's_order": {"agree": 2, "disagree": 0, "too_close_to_tell": 1}, "mean_difference": -0.117, "mean_absolute_difference_as_percent_of_the_mean_size": 11.7, "mean_absolute_difference_in_changes_between_members_as_percent_of_their_mean_size": 14.8}}}, {"quantity": "the reverse barrier, in eV", "methods_and_checks": ["Plane-wave PAW DFT, with waves that fade out about a cutoff of 510 eV and end at 561, the one k-point (¼, ¼, ¼) and 0.01 eV of Gaussian smearing. A learned potential proposed each route, and r²SCAN and HSE06 each relaxed its ends and its elastic band, unless a member's note says otherwise. The other hybrids are single points on HSE06's path, and the other functionals on r²SCAN's. Each member has its own lowest route, so the partner atoms can differ, as well as what the series changes. A route has a start and an end. Each is this route's own local minimum, with the reactants or the products side by side, and their lowest form can lie well under it. Against 10 measured activation energies of H₂'s reaction with dangling bonds and of the H's loss, with zero-point terms, HSE06 was 0.35 eV off on average (16% of their size). That missed our marks, but beat predicting no change between like cases. The others' mean misses were: HISS 0.36 eV (17%), r²SCAN 0.39 eV (18%). At the Si and Ge of a channel, its barriers counted from H₂ in the gas were on average 0.33 eV too low (21%), and its energies to free an H atom 0.48 eV too high (18%). Some of the measured barriers count from H₂ dissolved in the oxide, which could move that first error by 0.1 eV (6%) either way. Those are all in Si, SiGe, SiC or SiO₂, and no other material's, passivant's or step's energy was checked."], "members": [{"member": "25%: a vacancy of O, with amorphous InGa₃Zn₂O₈", "note": "In r²SCAN another route's start, with the reactants placed otherwise, lies 0.47 eV under this one's, so the barrier from there is that much higher. The two paths differ in whether Ga5–H271 changes, so some of the functionals' spread may come from that.", "HSE06": 1.05, "HISS": 1.14, "r²SCAN": 1.0}, {"member": "50%: a vacancy of O, with amorphous InGaZnO₄", "note": "In HSE06 and r²SCAN an atom over 5 Å away moves by over 0.4 Å between the ends, so the energies may include a change in the stack itself. The two paths differ in whether Zn46–O92, In34–O110, Zn48–O67 and O86–Al185 change, so some of the functionals' spread may come from that.", "HSE06": 0.28, "HISS": 0.38, "r²SCAN": 0.22}, {"member": "75%: a vacancy of O, with amorphous In₃GaZn₂O₈", "note": "In HSE06 the end lies under 0.03 eV below the top, and so is hardly a minimum. In r²SCAN the end reacted as it relaxed, so it was relaxed again with Al181–H271, Ga5–H271 and In32–H271 held apart, at about a learned potential's distance. It is no minimum, and energies that count from it depend on that distance. In r²SCAN the program warned that the band's barrier is doubtful. In r²SCAN no point of the path is higher than its end, which stands for the top. In r²SCAN another route's start, with the reactants placed otherwise, lies 0.19 eV under this one's, so the barrier from there is that much higher. The two paths differ in whether In32–H271 and O73–Al181 change, so some of the functionals' spread may come from that.", "HSE06": 0.0, "HISS": 0.02, "r²SCAN": 0.0}], "agreement": {"margin": 0.05, "all methods": {"on_each_member's_sign": {"agree": 2, "disagree": 0, "too_close_to_tell": 1}, "on_each_pair's_order": {"agree": 3, "disagree": 0}}, "HISS against HSE06": {"on_each_member's_sign": {"agree": 2, "disagree": 0, "too_close_to_tell": 1}, "on_each_pair's_order": {"agree": 3, "disagree": 0}, "mean_difference": 0.07, "mean_absolute_difference_as_percent_of_the_mean_size": 15.8, "mean_absolute_difference_in_changes_between_members_as_percent_of_their_mean_size": 7.6}, "r²SCAN against HSE06": {"on_each_member's_sign": {"agree": 2, "disagree": 0, "too_close_to_tell": 1}, "on_each_pair's_order": {"agree": 3, "disagree": 0}, "mean_difference": -0.0367, "mean_absolute_difference_as_percent_of_the_mean_size": 8.3, "mean_absolute_difference_in_changes_between_members_as_percent_of_their_mean_size": 5.7}}}, {"quantity": "the reaction energy, in eV", "methods_and_checks": ["Plane-wave PAW DFT, with waves that fade out about a cutoff of 510 eV and end at 561, the one k-point (¼, ¼, ¼) and 0.01 eV of Gaussian smearing. A learned potential proposed each route, and r²SCAN and HSE06 each relaxed its ends and its elastic band, unless a member's note says otherwise. The other hybrids are single points on HSE06's path, and the other functionals on r²SCAN's. Each member has its own lowest route, so the partner atoms can differ, as well as what the series changes. A route has a start and an end. Each is this route's own local minimum, with the reactants or the products side by side, and their lowest form can lie well under it. Against 10 measured activation energies of H₂'s reaction with dangling bonds and of the H's loss, with zero-point terms, HSE06 was 0.35 eV off on average (16% of their size). That missed our marks, but beat predicting no change between like cases. The others' mean misses were: HISS 0.36 eV (17%), r²SCAN 0.39 eV (18%). At the Si and Ge of a channel, its barriers counted from H₂ in the gas were on average 0.33 eV too low (21%), and its energies to free an H atom 0.48 eV too high (18%). Some of the measured barriers count from H₂ dissolved in the oxide, which could move that first error by 0.1 eV (6%) either way. Those are all in Si, SiGe, SiC or SiO₂, and no other material's, passivant's or step's energy was checked."], "members": [{"member": "25%: a vacancy of O, with amorphous InGa₃Zn₂O₈", "note": "In r²SCAN another route's start, with the reactants placed otherwise, lies 0.47 eV under this one's, so the barrier from there is that much higher. The two paths differ in whether Ga5–H271 changes, so some of the functionals' spread may come from that.", "HSE06": -0.4, "r²SCAN": -0.41}, {"member": "50%: a vacancy of O, with amorphous InGaZnO₄", "note": "In HSE06 and r²SCAN an atom over 5 Å away moves by over 0.4 Å between the ends, so the energies may include a change in the stack itself. The two paths differ in whether Zn46–O92, In34–O110, Zn48–O67 and O86–Al185 change, so some of the functionals' spread may come from that."}, {"member": "75%: a vacancy of O, with amorphous In₃GaZn₂O₈", "note": "In HSE06 the end lies under 0.03 eV below the top, and so is hardly a minimum. In r²SCAN the end reacted as it relaxed, so it was relaxed again with Al181–H271, Ga5–H271 and In32–H271 held apart, at about a learned potential's distance. It is no minimum, and energies that count from it depend on that distance. In r²SCAN the program warned that the band's barrier is doubtful. In r²SCAN no point of the path is higher than its end, which stands for the top. In r²SCAN another route's start, with the reactants placed otherwise, lies 0.19 eV under this one's, so the barrier from there is that much higher. The two paths differ in whether In32–H271 and O73–Al181 change, so some of the functionals' spread may come from that.", "HSE06": 1.15, "HISS": 1.28, "r²SCAN": 1.03}]}]}